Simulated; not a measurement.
{"formula": "Ho3(SeO3)4F", "space_group": "P6_3mc", "property": "elastic stiffness", "method": {"name": "r²SCAN, from the stresses under strains of about 1% with the atoms relaxed, at 0 K", "program": "our DFT code", "known_error": "In our tests of r²SCAN on semiconductors and insulators without moments, the bulk modulus was typically 6% from the measured one (167 crystals), and the shear modulus 4%, mostly too high (57)."}, "notes": ["The constants are the independent ones, in Voigt's notation, with x along a and y in the plane of a and b.", "The first three moduli are a polycrystal's, as Hill's means of Reuss's and Voigt's bounds, and they give the sound speeds and the Debye temperature. The hydrostatic bulk modulus is a single crystal's, in the limit of zero pressure. The minimum conductivity is Cahill's estimate of what vibrations alone would carry in the same solid fully disordered, at high temperature, and isn't the crystal's.", "An elastically stable crystal can still have unstable vibrations.", "With 4f held in the core, any softening from those electrons' order or their response to a strain is left out. In our tests on 19 such crystals of trivalent lanthanides, eight of them elements, the bulk modulus was typically 4% from the measured one.", "The remaining notes are on the crystal's structure and ground state.", "Ho is calculated as trivalent, with its 4f electrons held in the core, so their moment and levels are left out. Its PAW file is pslibrary's, regenerated with an added f projector that was set by agreement with VASP.", "The gap in r²SCAN is usually too narrow, but the 4f levels that are left out, above all Pr's and Tb's, can really lie inside a wide gap, and make the real one narrower still."], "structure": {"cell": {"a": 10.316, "c": 6.732}, "sites": [["Ho", "6c", 0.4616, 0.5384, 0], ["Se", "2b", "1/3", "2/3", 0.4367], ["Se", "6c", 0.1551, 0.8449, 0.7702], ["O", "6c", 0.1843, 0.8157, 0.0103], ["O", "6c", 0.4188, 0.5812, 0.3223], ["O", "12d", 0.0809, 0.4163, 0.6967], ["F", "2b", "1/3", "2/3", 0.9509]], "relaxed_in": "r²SCAN", "starting_structure": "a calculated one from the Materials Project"}, "values": {"bulk_modulus_GPa": 58.6, "shear_modulus_GPa": 34.2, "young_modulus_GPa": 86.0, "poisson_ratio": 0.26, "elastically_stable": true, "elastic_constants_GPa": {"C11": 105, "C12": 38.5, "C13": 32.2, "C33": 111, "C44": 32.7}, "density_g_per_cm3": 5.47, "hydrostatic_bulk_modulus_GPa": 58.6, "bulk_modulus_bounds_GPa": [58.6, 58.6], "shear_modulus_bounds_GPa": [34.2, 34.3], "universal_anisotropy_index": 0.02, "bulk_over_shear_modulus": 1.71, "young_moduli_along_x_y_z_GPa": [87.0, 87.0, 97.0], "linear_compressibilities_along_x_y_z_per_TPa": [5.68, 5.68, 5.69], "longitudinal_sound_speed_km_per_s": 4.37, "transverse_sound_speed_km_per_s": 2.5, "mean_sound_speed_km_per_s": 2.78, "debye_temperature_K": 332, "minimum_lattice_thermal_conductivity_W_per_m_K": 0.84}, "ground_state": {"method": "r²SCAN", "program": "our DFT code", "energy_above_hull_meV_per_atom": 0, "magnetic_order_without_4f_moments": "none"}, "run_times": {"this_property": ["Our DFT code, r²SCAN relaxation in a fixed cell for the elastic constants, 5 runs (40 atoms, 45 k-points): from 25 s (1 step) to 2.0 min (6 steps) on 16 vCPUs, summing to 6.3 min."]}}